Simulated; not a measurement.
{"formula": "SrFePoO6", "space_group": "C2", "property": "effective masses", "method": {"name": "r²SCAN+U without spin–orbit coupling or phonons, as the bare bands' conductivity masses, averaged over each edge's carriers at 300 K", "program": "The DFT code and BoltzTraP2 26.3.1"}, "notes": ["A carrier's mass is the harmonic mean over directions.", "The distance to the next band is the least at one k-point, among the states within 0.1 eV of the edge.", "A density-of-states mass is that of one band with both spins which would hold as many carriers.", "The moments are held in their order, which a real crystal may have lost at 300 K. Another order, even of nearly the same energy, can halve or double a heavy mass.", "These masses can depend strongly on the U, and with the same U two codes differed by a quarter in one of our tests. Real carriers in such a crystal may hop as small polarons, which are left out.", "Coordinates of k are in the reciprocal axes of the conventional cell.", "The remaining notes are on the crystal's structure and ground state.", "Nearly all the compounds of Po from which the hull is built are copies of like elements' compounds, so a missing competing phase is likelier than usual.", "In our tests on oxides, the gap in r²SCAN with a U missed measured ones by 0.5 eV on average, and was about as often too wide as too narrow.", "r²SCAN+U can choose the wrong magnetic order, or give one to a crystal that really has none."], "caution": "Some of these results are doubtful; see the notes after them.", "values": {"electron_mass_mₑ": 2.8, "electron_masses_by_direction_mₑ": {"at 22° from [101]": 1.6, "along b": 3.9, "at 22° from [10−1]": 5.0}, "electron_density_of_states_mass_mₑ": 1.9, "effective_density_of_conduction_states_at_300_K_per_cm3": 6.7e+19, "conduction_bottom_at": "zone-boundary point k = (0, 1, 0.5)", "distance_to_the_next_conduction_band_of_its_spin_eV": 1.42, "distance_to_the_conduction_bottom_of_the_other_spin_eV": 0.21, "hole_mass_mₑ": 7.1, "hole_masses_by_direction_mₑ": {"at 5° from a": 3.4, "along b": 13, "at 5° from the normal to the ab plane": 20}, "hole_density_of_states_mass_mₑ": 7.1, "effective_density_of_valence_states_at_300_K_per_cm3": 4.7e+20, "valence_top_at": "Γ", "distance_to_the_next_valence_band_of_its_spin_eV": 0.79, "distance_to_the_valence_top_of_the_other_spin_eV": 0.72}, "structure": {"cell": {"a": 5.414, "b": 8.913, "c": 5.409, "beta": 91.96}, "sites": [["Sr", "2a", 0, 0, 0], ["Fe", "2b", 0, 0.6738, 0.5], ["Po", "2b", 0, 0.3331, 0.5], ["O", "4c", 0.1209, 0.5177, 0.7026], ["O", "4c", 0.1788, 0.8147, 0.6951], ["O", "4c", 0.1927, 0.1947, 0.7243]], "relaxed_in": "r²SCAN+U (U = 2.5 eV on Fe)", "starting_structure": "a guess, made by putting other elements into another crystal's structure, with its cell estimated from like compounds, by learned potentials and a fit to DFT's volumes"}, "ground_state": {"method": "r²SCAN+U", "program": "dft", "energy_above_hull_meV_per_atom": 71, "magnetic_order": "ferromagnetic"}, "notes_on_the_results": {"notes": ["HSE06 puts the conduction bottom at Γ, so the electrons' masses may differ from these.", "HSE06 puts the valence top at zone-boundary point k = (0, 0, 0.5), so the holes' masses may differ from these.", "The gap of these bands, 0.74 eV, is well under HSE06's, 1.88, but HSE06 can overstate the gaps of such compounds, so either may be the nearer.", "The remaining notes are on the crystal's structure and ground state.", "The crystal's relaxation began in space group P312 with 9 atoms in the primitive cell, and didn't keep that symmetry."], "on_the_method": {"known_error": "We have no test on magnets or on bands as narrow as its holes', whose masses depend strongly on the functional and the U, and whose real carriers often hop as small polarons."}}, "run_times": {"this_property": ["r²SCAN+U single point with band energies, 5 runs (9 atoms, 300 k-points, spin-polarised): from 75 s (bands at 116 k-points) to 1.8 min (bands at 298 k-points) on 16 vCPUs (Intel Xeon), summing to 7.2 min.", "BoltzTraP2, band interpolation and Boltzmann transport (9 atoms, 3 bands, 504 irreducible k-points): 6 s on 4 vCPUs (AMD EPYC).", "Together these used 1.9 vCPU-hours."]}}